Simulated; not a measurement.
{"formula": "KCuPaS3", "space_group": "Cmcm", "property": "refractive index and optical absorption", "method": {"name": "r²SCAN by independent particles, moved to HSE06's gap, without excitons, local fields, phonons or spin–orbit coupling", "program": "dft", "known_error": "We have no test on magnets, and in our tests on 54 other crystals with direct gaps over 1.2 eV, it missed the refractive index measured below the gap by 3% on average."}, "notes": ["Spin–orbit coupling, which is left out, splits a partly filled f shell, and may change the gap and this spectrum markedly.", "The onsets share the error of HSE06's gap. We have no test on such magnets, and in our tests on four magnetic dioxides of actinides HSE06 missed the measured gap by 0.3 eV on average.", "The remaining notes are on the crystal's structure and ground state.", "Few compounds of Pa have been made, so a missing competing phase is likelier than usual.", "A partly filled 5f shell has several states in r²SCAN, and a calculation can end in one that is up to 0.1 eV per atom above the lowest, with another gap and another ranking of the magnetic orders.", "r²SCAN puts the filled 5f levels of protactinium too high and the empty ones too low, so the real gap may be much wider than r²SCAN's.", "With spin–orbit coupling a gap in r²SCAN is usually too narrow, so it needn't be nearer the real one than the gap without.", "r²SCAN can choose the wrong magnetic order, or give one to a crystal that really has none."], "caution": "Some of these results are doubtful; see the notes after them.", "values": {"refractive_index_at_long_wavelengths": 2.27, "electronic_permittivity": 5.16, "refractive_index_at_589_nm": 2.46, "refractive_index_at_589_nm_by_polarisation": {"along a": 2.56, "along b": 2.21, "along c": 2.61}, "birefringence_at_long_wavelengths": 0.246, "birefringence_at_589_nm": 0.406, "abbe_number": null, "onset_of_direct_absorption_at_1_per_μm_eV": 2.16, "onset_above_band_gap_eV": 0.07, "onset_of_direct_absorption_at_10_per_μm_eV": 3.98, "direct_absorption_at_589_nm_per_μm": 0, "efficiency_of_an_ideal_solar_cell_0.5_μm_thick_by_direct_absorption_percent": 16.6}, "structure": {"cell": {"a": 4.031, "b": 13.91, "c": 10.442}, "sites": [["K", "4c", 0, 0.2566, 0.25], ["Cu", "4c", 0, 0.5325, 0.25], ["Pa", "4a", 0, 0, 0], ["S", "4c", 0, 0.9378, 0.25], ["S", "8f", 0, 0.3754, 0.5665]], "relaxed_in": "r²SCAN", "starting_structure": "a calculated one from the Open Quantum Materials Database"}, "ground_state": {"method": "r²SCAN", "program": "dft", "energy_above_hull_meV_per_atom": 0, "magnetic_order": "antiferromagnetic"}, "notes_on_the_results": {"notes": ["Every transition is moved up by 1.37 eV, which makes the least direct gap 2.11 eV, as in HSE06. The band gap in HSE06 is 2.08 eV, and without phonons nothing is absorbed between the two.", "The transition across r²SCAN's least direct gap is forbidden or nearly so: its Kane energy 2|p|²/m is under 0.01 eV. No transition at that point up to 3.0 eV higher has a mean Kane energy of 1 eV.", "Some polarisation reaches 1 per μm at 2.12 eV, and at 2.40 eV all of them do, a spread of 0.28 eV. By axis, it is first reached at 2.17 eV along a, 2.40 eV along b and 2.12 eV along c. In between, the strongest absorption falls back to 1.4 per μm, at 2.18 eV.", "Up to 9 eV, the mean ε₂, smoothed by 0.1 eV, has peaks of 1.0 at 2.4 eV, 5.6 at 5.1 eV, 5.2 at 6.1 eV and 5.7 at 7.1 eV.", "The mean index doesn't rise from 656 nm to 486, where it is 2.38 and 2.30, so it has no Abbe number.", "The mean indices, the absorption, its onsets and the efficiency are from n and k averaged over the three principal polarisations, whose permittivities are the eigenvalues of the complex tensor. The electronic permittivity is the mean of those eigenvalues in the static limit, and so needn't be the mean index squared.", "Sunlight (AM1.5G) offers 12.8 mA/cm² above the band gap of 2.08 eV, of which a film 500 nm thick on a mirror, with no reflection at its front, absorbs 10.1. With only the radiative loss of a perfect absorber with that gap, a film's efficiency would be 16.6%. That is as uncertain as the absorption near the edge.", "The shift exceeds the gap that it corrects, so the strength of the absorption near the edge is uncertain. Where that absorption is strong, the index is uncertain too, even at long wavelengths. In a magnet one shift for all transitions is crude, and those within an ion's own shell, which colour many such crystals, are missing. With Pa, spin–orbit coupling could lower the edge by anything from almost nothing to about 1.2 eV, and no value from this spectrum is corrected for that. If p, d or f levels of Pa form a band edge, spin–orbit coupling mixes them, which can brighten a weak or forbidden transition, though not one that parity forbids, and can shrink the spread between polarisations. r²SCAN misplaces the f levels of Pa, so the transitions from or to them are unreliable.", "The remaining notes are on the crystal's structure and ground state.", "The ground state's moments on protactinium are the spins alone, without the orbital moments that spin–orbit coupling brings. The real moments on protactinium, and their order, may be quite different, or they may vanish."]}, "run_times": {"this_property": ["HSE06 single point with band energies, with its SCF unconverged, 2 runs (24 atoms, 12 k-points, bands at 9 k-points, spin-polarised): 4.4 to 12 min each on 16 vCPUs (Intel Xeon).", "PBEsol+U single point, with its SCF unconverged (24 atoms, 6 k-points, spin-polarised): 13 min on 4 vCPUs (Intel Xeon).", "PBEsol+U single point, 2 runs (24 atoms, 6 k-points, spin-polarised): 39 s to 16 min each on 4 vCPUs (Intel Xeon).", "PBEsol+U search for the lowest filling of the orbitals (24 atoms, 6 k-points, spin-polarised, light settings): 6.5 min on 4 vCPUs (Intel Xeon).", "HSE06 single point with band energies (24 atoms, 12 k-points, bands at 9 k-points, spin-polarised): 30 min on 16 vCPUs (Intel Xeon).", "r²SCAN single point with independent-particle optics, 2 runs (24 atoms, 72 k-points, spin-polarised): 8.2 min (1 k-point for the optics, 84 empty bands) and 69 min (155 empty bands, k·p interpolation between the k-points) on 16 vCPUs (Intel Xeon).", "Together these used 35 vCPU-hours."]}}